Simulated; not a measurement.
{"compound": "Ca(C5Me5)2(C4H10O)", "formula": "C24H40CaO", "g_per_mol": 384.7, "ligands_with_charges_guessed_from_their_bond_lengths": {"C5Me5": "Cc1c(C)c(C)[c-](C)c1C, bound by 5 C in the start", "C4H10O": "CCOCC, bound by 1 O in the start"}, "crystal": "This packing is hypothetical. The start is the measured structure of Sr(C5Me5)2(C4H10O) (at 150 K, Blom et al., 2015, doi:10.1021/acs.inorgchem.5b01643; COD 4344097), with its Sr replaced by Ca. A real crystal of the compound, if there is one, may pack or join in another way, which would probably make it less volatile. Some of its sites were disordered, and only one of each was kept. As it's used here, it's in P2_12_12_1 and is made of molecules, with 4 C24H40CaO in a primitive cell.", "method": "Plane-wave PAW DFT in VASP 6.6.1, at 520 eV, without spin–orbit coupling. rev-vdW-DF2 relaxed the crystal, with its cell and in its starting symmetry unless a mode at Γ proved clearly unstable, and the free molecule. r²SCAN-D4, r²SCAN+rVV10 and, in all but the dearest crystals, PBE0-D4 are single points on those structures. The compound is taken to stay this crystal and to evaporate whole: melting, other crystal forms, the loss of a ligand and decomposition weren't calculated, so a value doesn't show that it can be sublimed. Each molecule is in a cube that keeps it over 9 Å from its images, with a dipole correction. The crystal's k-mesh is 2×1×1 for its energies, in a primitive cell of 8.4×15.0×18.0 Å, and repeats over at least 10.5 Å for its relaxation. PBE0's exact exchange is cut off at 7 Å in both phases. No larger or smaller molecule was tried in the vapour. Its vibrations weren't calculated, so it has no vapour pressure, and the crystal's stability is untested.", "known_errors": ["In a check against measurements, rev-vdW-DF2 met our marks for enthalpies and temperatures, but missed our mark for changes between like compounds. They're mostly halides, carbonyls, cyclopentadienyls and β-diketonates, with no amide or alkoxide. Some vibrations, single points and gases' shapes were redone after its first scores.", "On 69 measured crystals the enthalpy's mean error was 13% in rev-vdW-DF2, 13% in r²SCAN-D4, 19% in r²SCAN+rVV10 and 11% in PBE0-D4, with biases of +8%, +3%, +17% and +3%. Part of that is the measurements', as two of one compound differ by 13% on average, in the 39 that have several. In rev-vdW-DF2 the change between 92 like pairs was off by 14 kJ/mol (81% of its mean size), with the right sign in 40 of the 53 changes of 10 kJ/mol or more.", "On 29, the kelvins at which a measured pressure is reached were off by 8%, 12%, 8% and 12%, in that order of methods, and the pressures by a mean 1.0, 1.6, 1.0 and 1.7 powers of ten. For the 16 metal-organics, hypothetical packings included, log10 of the calculated pressure over the measured one averaged +1.2, +1.9, +0.1 and +2.4, and 9 M(acac)3's entropies of sublimation were 12 to 20% too high, which r²SCAN+rVV10's high enthalpies offset.", "Hypothetical packings were off by 24% in 25 enthalpies and 15% in 6 temperatures, in rev-vdW-DF2. The worst temperature, ZrBr4's, was off by -44%.", "A second DFT program, our DFT code, repeated 44 early crystals' static energies on the same structures. It differed by a mean 1.5% in r²SCAN+rVV10, but was always lower in rev-vdW-DF2: by 4 to 7% for compounds with carbon, and by up to 18% for halides.", "In small crystals, 680 eV (six tested) or finer grids (five) moved the static energies by 0.6% at most. Another 3 Å on the least vacuum and the mesh's least repeat (eleven) moved them by up to 0.3%, or 2% in SbI3. A larger cell for the vibrations moved six crystals' entropies by up to 1.6%, and their lowest optical modes by up to 7%, but in 39 whose first cell had forces of over 0.04 eV/Å it moved the entropy by up to 6%, and in 17 of those a low mode by 10 to 58%. ", "For a random 30 early molecules of over 35 atoms, a longer search of the gas's shapes, from another seed, gained at most 0.6 kJ/mol (0.3% of the static energy). "], "spin": {"net_unpaired_electrons": "0", "about": "No other spin of the crystal's own molecule was calculated."}, "sublimation": [{"change": "Ca(C5Me5)2(C4H10O), crystal → Ca(C5Me5)2(C4H10O), gas", "static_energy_kJ_per_mol": {"rev-vdW-DF2": 146.1, "r²SCAN-D4": 127.5, "r²SCAN+rVV10": 149.2, "PBE0-D4": 119.5, "range": "29.7 kJ/mol, 22% of their mean size"}, "enthalpy_at_298_K_kJ_per_mol_guessed_as_2RT_less": {"rev-vdW-DF2": 141.2, "r²SCAN-D4": 122.5, "r²SCAN+rVV10": 144.3, "PBE0-D4": 114.5, "range": "29.8 kJ/mol, 23% of their mean size"}}], "parts_of_the_first_static_energy_kJ_per_mol": {"parting_the_rigid_molecules_in_rev-vdW-DF2": 152.4, "their_relaxing_in_the_gas_in_rev-vdW-DF2": -6.3, "the_D4_term_of_r²SCAN-D4": 81.2, "the_D4_term_of_PBE0-D4": 128.0}, "in_rev-vdW-DF2": {"mean_bonds_Å": {"relaxed_crystal": {"Ca–O": 2.424, "Ca–C": 2.678}, "gas": {"Ca–O": 2.47, "Ca–C": 2.671}}, "crystal": {"density_g_per_cm3": 1.128, "short_contacts_between_molecules_Å": {"C···H": 2.44, "H···H": 2.08, "C···C": 3.4}, "space_group": "P2_12_12_1", "hall_symbol": "P 2ac 2ab", "cell_Å_and_degrees": [8.418, 14.961, 17.99, 90.0, 90.0, 90.0], "fractional_sites": "Ca 0.8549 0.4951 0.8704; O 0.8343 0.6412 0.8129; C 0.1059 0.6579 0.8501; C 0.5738 0.6071 0.7661; C 0.7839 0.2493 0.8559; C 0.6369 0.3642 0.7285; C 0.1456 0.3163 0.8832; C 0.9126 0.4957 0.6650; C 0.2236 0.4560 0.7574; C 0.4963 0.5923 0.9615; C 0.8210 0.6888 0.0020; C 0.5429 0.3849 0.9786; C 0.0748 0.5364 0.0449; C 0.8995 0.3522 0.0401; C 0.9600 0.7066 0.8226; C 0.6890 0.6808 0.7864; C 0.8653 0.3276 0.8203; C 0.8004 0.3780 0.7599; C 0.0266 0.3545 0.8298; C 0.9218 0.4352 0.7316; C 0.0609 0.4209 0.7752; C 0.6521 0.5468 0.9760; C 0.7976 0.5898 0.9952; C 0.6729 0.4529 0.9856; C 0.9090 0.5224 0.0159; C 0.8313 0.4378 0.0107; H 0.0869 0.6277 0.9055; H 0.2056 0.7049 0.8555; H 0.1419 0.6056 0.8105; H 0.6213 0.5657 0.7207; H 0.5473 0.5640 0.8143; H 0.4603 0.6362 0.7475; H 0.7989 0.1876 0.8222; H 0.6549 0.2598 0.8619; H 0.8313 0.2339 0.9115; H 0.6072 0.4144 0.6860; H 0.5434 0.3668 0.7716; H 0.6250 0.2980 0.7014; H 0.1719 0.3604 0.9310; H 0.2611 0.3040 0.8559; H 0.1052 0.2520 0.9062; H 0.9260 0.5673 0.6794; H 0.7998 0.4884 0.6347; H 0.0076 0.4802 0.6246; H 0.2927 0.4069 0.7245; H 0.2948 0.4708 0.8075; H 0.2188 0.5175 0.7236; H 0.4135 0.5492 0.9301; H 0.4348 0.6097 0.0140; H 0.5093 0.6553 0.9302; H 0.7918 0.7122 0.0587; H 0.9444 0.7097 0.9912; H 0.7439 0.7266 0.9637; H 0.5896 0.3163 0.9794; H 0.4738 0.3923 0.9267; H 0.4562 0.3904 0.0248; H 0.1645 0.4951 0.0160; H 0.0847 0.5190 0.1046; H 0.1130 0.6067 0.0396; H 0.0291 0.3484 0.0321; H 0.8468 0.2926 0.0141; H 0.8784 0.3460 0.1007; H 0.9201 0.7581 0.8626; H 0.9821 0.7399 0.7688; H 0.7169 0.7227 0.7375; H 0.6404 0.7252 0.8302"}, "gas": {"Ca(C5Me5)2(C4H10O)": {"search": "The learned potential OrbMol-v2 relaxed 40 shaken starts, with any groups turned, and no other isomer tried. DFT relaxed the shape that it has in the crystal's start, and the potential's lowest. They ended within 0.3 kJ/mol.", "ligand_atoms_at_bonding_distance": "Ca has 10 C and 1 O", "dipole_D": 4.92, "structure_Å": "Ca 0.035 -0.007 0.005; O 2.361 0.666 -0.481; C 2.715 0.785 1.891; C 1.831 0.393 -2.808; C -2.694 -2.421 -0.666; C -0.264 -2.583 -2.606; C -1.575 -2.377 2.367; C 2.445 -2.714 -0.804; C 1.544 -2.644 2.230; C -0.575 2.980 -2.228; C 0.849 3.623 0.510; C -3.065 1.118 -1.668; C -0.821 2.146 2.855; C -3.266 0.709 1.519; C 3.304 1.076 0.529; C 2.824 0.953 -1.814; C -1.262 -2.313 -0.232; C -0.144 -2.413 -1.117; C -0.768 -2.303 1.103; C 1.042 -2.474 -0.325; C 0.654 -2.396 1.046; C -0.902 2.342 -0.908; C -0.279 2.649 0.338; C -2.046 1.530 -0.644; C -1.029 2.013 1.371; C -2.127 1.330 0.764; H 1.765 1.325 2.032; H 3.405 1.119 2.680; H 2.544 -0.292 2.025; H 1.761 -0.698 -2.720; H 0.833 0.837 -2.664; H 2.148 0.637 -3.833; H -2.969 -3.473 -0.874; H -2.898 -1.855 -1.589; H -3.390 -2.057 0.104; H -0.796 -1.748 -3.099; H -0.831 -3.498 -2.858; H 0.718 -2.677 -3.093; H -2.637 -2.158 2.189; H -1.220 -1.674 3.142; H -1.522 -3.387 2.816; H 3.165 -1.976 -0.404; H 2.519 -2.673 -1.901; H 2.812 -3.711 -0.500; H 1.459 -3.691 2.581; H 1.293 -2.009 3.097; H 2.607 -2.482 1.992; H -0.883 2.356 -3.083; H -1.097 3.949 -2.345; H 0.501 3.193 -2.341; H 0.487 4.668 0.483; H 1.373 3.499 1.472; H 1.603 3.535 -0.291; H -3.759 0.364 -1.271; H -2.607 0.693 -2.579; H -3.676 1.979 -1.999; H -1.592 2.791 3.316; H 0.153 2.600 3.097; H -0.873 1.177 3.383; H -3.807 -0.037 0.919; H -4.005 1.475 1.821; H -2.932 0.212 2.442; H 3.512 2.155 0.403; H 4.249 0.523 0.372; H 3.821 0.492 -1.947; H 2.935 2.049 -1.923"}}}, "run_times": ["r²SCAN single point on a molecule, to choose its spin, in VASP (66 atoms): 111 s on 16 vCPUs (Intel Xeon).", "rev-vdW-DF2 relaxation of a crystal and its cell in VASP (264 atoms): 3,539 s on 32 vCPUs (AMD EPYC).", "single points on a crystal, up to r²SCAN+rVV10, in VASP (264 atoms): 1,619 s on 32 vCPUs (AMD EPYC).", "single points on a crystal, up to PBE0, in VASP (264 atoms): 1,705 s on 32 vCPUs (AMD EPYC).", "rev-vdW-DF2 single point on a molecule in its crystal's shape, in VASP (66 atoms): 152 s on 16 vCPUs (AMD EPYC).", "a search of a molecule's shapes, with the learned potential OrbMol-v2 (66 atoms): 293 s on 8 vCPUs (Intel Xeon).", "rev-vdW-DF2 relaxation of a molecule in VASP, 2 runs (66 atoms): 1,521 to 1,528 s each on 16 vCPUs (AMD EPYC, Intel Xeon).", "single points on a molecule, up to r²SCAN+rVV10, in VASP (66 atoms): 596 s on 16 vCPUs (Intel Xeon).", "single points on a molecule, up to PBE0, in VASP (66 atoms): 292 s on 16 vCPUs (AMD EPYC)."]}